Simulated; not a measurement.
{"formula": "CrRhPd6", "space_group": "P4/mmm", "property": "magnetic moments under pressure", "method": {"name": "r²SCAN, from cells of slightly less and more volume with the shape and atoms relaxed, at 0 K", "program": "dft", "known_error": "In our tests of r²SCAN on three strongly magnetic metals, the net moment's fall with pressure was within 12% of the measured one in two of them, but three times too small in YFe₂, and in 29 crystals whose d ln m/d ln V was 1 or more, another meta-GGA found no magnetic order in half, and typically differed by a factor of two in the rest."}, "notes": ["The remaining notes are on the crystal's structure and ground state.", "r²SCAN puts the magnetic metals Cr, Fe and Co too low in energy beside many of their compounds, so one that has been made can seem unstable, most of all where that element is among its competing phases.", "r²SCAN can give a metal moments that are too large, or that the real one lacks, and can choose the wrong order."], "caution": "The crystal's structure or ground state is in some doubt; see the notes after the results.", "values": {"log_moment_slope_with_log_volume": 1.04, "hydrostatic_bulk_modulus_GPa": 180}, "structure": {"cell": {"a": 5.492, "c": 3.913}, "sites": [["Cr", "1a", 0, 0, 0], ["Rh", "1c", 0.5, 0.5, 0], ["Pd", "2f", 0, 0.5, 0], ["Pd", "4k", 0.2501, 0.2501, 0.5]], "relaxed_in": "r²SCAN", "starting_structure": "a calculated one from the Alexandria database"}, "ground_state": {"method": "r²SCAN", "program": "dft", "energy_above_hull_meV_per_atom": 53, "magnetic_order": "ferrimagnetic"}, "notes_on_the_results": {"notes": ["With 2% less and more volume (steps of 0.02 in ln V), and the shape and atoms relaxed, in the same magnetic order, the pressure changes by +3.79 and −3.40 GPa, which is a bulk modulus of 180 GPa. Each 1% of volume changes a by 0.33% and c by 0.35%.", "The integral of the spin density's size, which is 0.82 μB per atom, changes by −2.13% when squeezed and by +2.03% when stretched, so d ln m/d ln V is 1.04. The net moment changes by +0.018 and −0.016 μB per formula unit.", "The remaining notes are on the crystal's structure and ground state.", "The ground state leaves out spin–orbit coupling, which is strong on Rh, and can change or remove the moments, and with them the order and any gap."]}, "run_times": {"this_property": ["r²SCAN relaxation in a fixed cell, 7 runs (8 atoms, 784 k-points, spin-polarised): from 15 s (1 step) to 31 s (3 steps) on 16 vCPUs (Intel Xeon), summing to 2.7 min."]}}